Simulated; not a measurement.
{"formula": "VMn6Al5", "space_group": "Immm", "property": "plasma frequency and Fermi velocity", "method": {"name": "r²SCAN", "program": "The DFT code and BoltzTraP2 26.3.1", "known_error": "In our tests on 28 metals, its plasma frequencies missed the measured ones by 13% in the median and were mostly too high, most of all in the magnets Fe and FeSn, at 1.7 and 2.6 times the measured."}, "notes": ["BoltzTraP2 interpolated the bands from 1331 irreducible k-points. The sums over the Fermi surface are at 300 K, without spin–orbit coupling. The plasma frequency is Drude's, unscreened. All electrons are taken to have one mean free path λ, which isn't calculated. Correlations that make electrons heavier are left out.", "These are the figures of the magnetic order that is given, and can change much with that order.", "The remaining notes are on the crystal's structure and ground state.", "r²SCAN can give a metal moments that are too large, or that the real one lacks, and can choose the wrong order.", "r²SCAN's large moments on Mn made several metals' volumes over 5% too large in our tests."], "values": {"plasma_frequency_eV": 3.96, "rms_fermi_velocity_1e5_m_per_s": 3.9, "resistivity_times_mean_free_path_1e-16_ohm_m2": 14.5, "lowest_plasma_frequency_eV": 3.46, "highest_plasma_frequency_eV": 4.22, "resistivity_times_mean_free_path_along_best_axis_1e-16_ohm_m2": 12.7, "resistivity_times_mean_free_path_along_worst_axis_1e-16_ohm_m2": 18.3, "spin_polarisation_of_current_percent": 57}, "structure": {"cell": {"a": 4.292, "b": 6.058, "c": 12.889}, "sites": [["V", "2a", 0, 0, 0], ["Mn", "4h", 0, 0.2524, 0.5], ["Mn", "8l", 0, 0.2492, 0.1669], ["Al", "2d", 0.5, 0, 0.5], ["Al", "4i", 0, 0, 0.3337], ["Al", "4j", 0.5, 0, 0.1647]], "relaxed_in": "r²SCAN", "starting_structure": "a calculated one from the Alexandria database"}, "ground_state": {"method": "r²SCAN", "program": "dft", "energy_above_hull_meV_per_atom": 42, "magnetic_order": "ferrimagnetic"}, "notes_on_the_results": {"notes": ["The plasma frequency is 4.22 eV along a, 4.14 along b and 3.46 along c, with a root mean square of 3.96.", "The resistivity times λ is 12.7 × 10⁻¹⁶ Ω m² along a, 13.5 along b and 18.3 along c, with a harmonic mean of 14.5.", "The mean plasma frequency is 3.50 eV for the majority spin and 1.83 eV for the minority spin, which add in squares. In these sums the two spins have 0.18 and 0.37 states per eV and atom, with root-mean-square velocities of 6.09 and 2.20 × 10⁵ m/s. With one relaxation time, the current's spin polarisation is 57%, in favour of the majority spin."]}, "run_times": {"this_property": ["r²SCAN single point with band energies, 9 runs (12 atoms, 540 k-points, spin-polarised): from 19 s (bands at 93 k-points) to 35 s (bands at 444 k-points) on 16 vCPUs (AMD EPYC), summing to 4.2 min.", "BoltzTraP2, band interpolation and Boltzmann transport, 4 runs (12 atoms): from 8 s (13 bands, 93 irreducible k-points) to 15 s (14 bands, 1,331 irreducible k-points) on 4 vCPUs (Intel Xeon), summing to 42 s.", "Together these used 69 vCPU-minutes."]}}